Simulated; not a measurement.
{"formula": "Hf4Rh7Si6", "space_group": "Im-3m", "property": "orbital make-up of the electronic states", "method": {"name": "r²SCAN, with Löwdin's projections of the states", "program": "our DFT code", "known_error": "In our tests on 61 crystals, our DFT code and VASP agreed within 0.05 eV on a centre and 1 point on a share nine times in ten, but another choice of orbitals often changes a share by 10 to 60% of itself, and typically moves a centre by 0.1 eV, or by 0.3 for an early metal's d and 0.7 for a metal's p."}, "notes": ["Our DFT code projects the states on free atoms' orbitals, made orthogonal by Löwdin's method, and our own script averages over energy, so counts and shares are approximate.", "A shell's centre is the mean energy of the middle 80% of its filled states, over all its element's atoms, and its marks are the means around their 10% and 90% points. Its count includes its share of the bonds, so a formally empty shell has one too.", "Energies are from the Fermi level, and states are counted down to −12 eV, or −17 for Hf 5d and Si 3p. A shell may have gaps between its marks, so its centre is a mean and needn't be a level. Weight in a distant band can pull a mark far out, and the centre too.", "Densities of states are of both spins, and are converged to about 5%, except beside narrow peaks and in dips. Those at the Fermi level are averaged over about 0.1 eV, so beside a steep edge they take in its tail.", "The rest of the states lies in shells that aren't named, such as most elements' outer s, or in no orbital, as between the atoms. Most metals' empty p shells aren't projected on, so their neighbours' counts and shares take in part of that weight.", "These states are calculated without spin–orbit coupling, which would split Hf 5d."], "values": {"filled_shells": {"Hf 5d": {"electrons_per_atom": 3.0, "centre_eV": -3.66, "lower_mark_eV": -7.6, "upper_mark_eV": -1.0}, "Rh 4d": {"electrons_per_atom": 8.3, "centre_eV": -3.87, "lower_mark_eV": -6.2, "upper_mark_eV": -1.9}, "Si 3p": {"electrons_per_atom": 2.9, "centre_eV": -4.44, "lower_mark_eV": -7.3, "upper_mark_eV": -1.6}}, "states_at_the_fermi_level_per_eV_per_atom": 0.31, "mean_states_per_eV_per_atom_in_ranges_from_the_fermi_level": {"−1.5 to 0 eV": 0.33, "−0.3 to 0 eV": 0.18, "0 to 0.3 eV": 0.54, "0 to 1.5 eV": 0.6}, "shares_at_the_fermi_level_percent": {"Rh 4d": 48, "Hf 5d": 32, "Si 3p": 12, "the rest": 8}, "states_at_the_fermi_level_per_eV_per_atom_of_its_element": {"Hf 5d": 0.42, "Rh 4d": 0.36, "Si 3p": 0.1}}, "structure": {"cell": {"a": 7.995}, "sites": [["Hf", "8c", 0.25, 0.25, 0.25], ["Rh", "2a", 0, 0, 0], ["Rh", "12d", 0.25, 0, 0.5], ["Si", "12e", 0.3199, 0, 0]], "relaxed_in": "r²SCAN", "starting_structure": "a calculated one from the Alexandria database"}, "ground_state": {"method": "r²SCAN", "program": "our DFT code", "energy_above_hull_meV_per_atom": 0, "magnetic_order": "none"}, "notes_on_the_results": {"notes": ["Within 1.5 eV of the Fermi level the density of states, per eV and atom and averaged over about 0.1 eV, is highest (1.06) at +0.75 eV. It stays above half of that from +0.18 to +0.97 eV. Unaveraged, it is under 0.002, as in a gap or a very light band, from about −0.64 to −0.39 eV."]}, "run_times": {"this_property": ["Our DFT code, r²SCAN single point with density of states (17 atoms, 7×7×7 k-mesh, 12×12×12 k-mesh for the density of states): 25 s on 16 vCPUs (AMD EPYC)."]}}